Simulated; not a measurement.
{"formula": "BaInSn3", "space_group": "Cmcm", "property": "orbital make-up of the electronic states", "method": {"name": "r²SCAN, with Löwdin's projections of the states", "program": "our DFT code", "known_error": "In our tests on 61 crystals, our DFT code and VASP agreed within 0.05 eV on a centre and 1 point on a share nine times in ten, but another choice of orbitals often changes a share by 10 to 60% of itself, and typically moves a centre by 0.1 eV, or by 0.3 for an early metal's d and 0.7 for a metal's p."}, "notes": ["Our DFT code projects the states on free atoms' orbitals, made orthogonal by Löwdin's method, and our own script averages over energy, so counts and shares are approximate.", "A shell's centre is the mean energy of the middle 80% of its filled states, over all its element's atoms, and its marks are the means around their 10% and 90% points. Its count includes its share of the bonds, so a formally empty shell has one too.", "Energies are from the Fermi level, and states are counted down to −17 eV. A shell may have gaps between its marks, so its centre is a mean and needn't be a level. Weight in a distant band can pull a mark far out, and the centre too.", "Densities of states are of both spins, and are converged to about 5%, except beside narrow peaks and in dips. Those at the Fermi level are averaged over about 0.1 eV, so beside a steep edge they take in its tail.", "The rest of the states lies in shells that aren't named, such as most elements' outer s, or in no orbital, as between the atoms. Most metals' empty p shells aren't projected on, so their neighbours' counts and shares take in part of that weight.", "The empty d shell of Ba is projected on for the shares, and not for the counts.", "The d shell of Ba is wide enough to take in part of the neighbours' states, so its weight at the Fermi level can be too high.", "These states are calculated without spin–orbit coupling, which would split Ba 5p, In 5p and Sn 5p.", "The remaining notes are on the crystal's structure and ground state.", "r²SCAN puts grey tin, the reference for Sn, about 0.1 eV per atom too far below white tin, the metal (against the real difference in Mehl et al., arXiv:2010.07168). So a metal's formation energy can be about 0.1 eV too high for each Sn atom, as our fit to measured intermetallics also finds, with a wide scatter. That changes its energy above the hull only where elemental Sn is a competing phase."], "values": {"filled_shells": {"Ba 5p": {"electrons_per_atom": 6.0, "centre_eV": -14.56, "lower_mark_eV": -14.6, "upper_mark_eV": -14.5}, "In 5s": {"electrons_per_atom": 1.2, "centre_eV": -6.12, "lower_mark_eV": -9.3, "upper_mark_eV": -2.7}, "In 5p": {"electrons_per_atom": 2.2, "centre_eV": -3.54, "lower_mark_eV": -8.5, "upper_mark_eV": -0.9}, "Sn 5s": {"electrons_per_atom": 1.5, "centre_eV": -7.21, "lower_mark_eV": -9.8, "upper_mark_eV": -2.5}, "Sn 5p": {"electrons_per_atom": 2.8, "centre_eV": -2.78, "lower_mark_eV": -7.4, "upper_mark_eV": -0.6}}, "states_at_the_fermi_level_per_eV_per_atom": 0.38, "mean_states_per_eV_per_atom_in_ranges_from_the_fermi_level": {"−1.5 to 0 eV": 0.44, "−0.3 to 0 eV": 0.38, "0 to 0.3 eV": 0.32, "0 to 1.5 eV": 0.52}, "shares_at_the_fermi_level_percent": {"Sn 5p": 59, "Ba 5d": 15, "Sn 5s": 11, "In 5p": 8, "In 5s": 2, "the rest": 5}, "states_at_the_fermi_level_per_eV_per_atom_of_its_element": {"Ba 5d": 0.28, "In 5s": 0.038, "In 5p": 0.16, "Sn 5s": 0.071, "Sn 5p": 0.37}}, "structure": {"cell": {"a": 7.854, "b": 10.696, "c": 7.618}, "sites": [["Ba", "4c", 0, 0.244, 0.25], ["In", "4c", 0, 0.6211, 0.25], ["Sn", "4c", 0, 0.8898, 0.25], ["Sn", "8e", 0.2585, 0, 0]], "relaxed_in": "r²SCAN", "starting_structure": "a calculated one from the Alexandria database"}, "ground_state": {"method": "r²SCAN", "program": "our DFT code", "energy_above_hull_meV_per_atom": 41, "magnetic_order": "none"}, "notes_on_the_results": {"notes": ["Within 1.5 eV of the Fermi level the density of states, per eV and atom and averaged over about 0.1 eV, is highest (0.85) at +1.35 eV. Within 1.5 eV of the Fermi level it is lowest (0.27) at +0.30 eV."]}, "run_times": {"this_property": ["Our DFT code, r²SCAN single point with density of states, 2 runs (10 atoms, 180 k-points, 1,089-point k-mesh for the density of states): 37 to 39 s each on 16 vCPUs (AMD EPYC).", "Of these, the runs added for the analysis of the shells (methods run: r²SCAN) used 9.9 vCPU-minutes.", "Of these, the runs added for the analysis of the Fermi level (methods run: r²SCAN) used 10 vCPU-minutes.", "A calculation may also rest on runs that weren't added for it."]}}